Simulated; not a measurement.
{"formula": "MgZn2O3", "space_group": "Imm2", "property": "phonon spectrum", "method": {"name": "harmonic phonons by finite displacements in r²SCAN", "program": "The DFT code for the forces and phonopy 4.13 for the interpolation, with our own scripts for the force constants and sums", "known_error": "In our tests of r²SCAN on insulators without moments, the highest optical frequency at Γ, without any longitudinal shift, was typically 1.3% from the measured one (91 crystals) and the entropy at 298 K 1.2% (62), with nine in ten within about 6 and 4%, but one soft polar mode was 30% too low."}, "notes": ["The force constants are from frozen waves at 12 distinct wavevectors, on a superlattice that is at least 11 Å across.", "The LO–TO splitting is from Born charges and ε∞ found by perturbation theory with r²SCAN.", "The optical frequencies at Γ are without the shift of the longitudinal modes.", "The sums over the modes are given whether or not the crystal survives to each temperature, and leave out anharmonicity and thermal expansion.", "An instability between the calculated wavevectors could be missed, as could a weak one to a uniform strain.", "The Debye temperature is that of a Debye spectrum with the same mean frequency, and can lie far from the usual one, which rests on the sound waves.", "The dispersion's lines are in the reciprocal axes of the conventional cell, and run from Γ up to the wave that doubles the primitive cell. A point with * is interpolated, which is least sure for the lowest branches, and can make a real mode imaginary. At ζ = 0 the longitudinal modes have their shift for that direction.", "Wavevectors q are in the reciprocal axes of the conventional cell. After ≡ comes the shortest equivalent one.", "The remaining notes are on the crystal's structure and ground state.", "The gap of an oxide of Zn, Cd, In or tetravalent Sn in r²SCAN is often half the real one."], "values": {"has_imaginary_modes": false, "highest_frequency_cm-1": 638, "optical_frequencies_at_gamma_cm-1": [119, 168, 195, 199, 307, 307, 402, 443, 443, 445, 512, 527, 537, 542, 545], "highest_longitudinal_frequency_at_gamma_cm-1": 638, "frequencies_at_zone_boundary_cm-1": {"q = (0, 0, 1) ≡ (0, 1, 0)": [68, 78, 117, 142, 149, 174, 181, 267, 335, 398, 439, 445, 491, 498, 543, 546, 574, 622], "q = (0, 1/2, 1/2)": [95, 100, 102, 112, 134, 156, 201, 287, 335, 421, 424, 428, 465, 504, 546, 551, 568, 611], "q = (1/2, 0, 1/2)": [99, 101, 133, 164, 186, 205, 289, 313, 380, 440, 464, 470, 493, 518, 527, 537, 546, 557], "q = (1/2, 1/2, 0)": [123, 135, 139, 160, 165, 208, 267, 308, 382, 446, 460, 468, 502, 510, 523, 546, 565, 570]}, "dispersion_cm-1": {"(ζ, 0, 0)": {"ζ = 0": [0, 0, 0, 119, 170, 195, 199, 307, 307, 443, 443, 445, 491, 512, 527, 537, 542, 638], "ζ = 1/4*": [55, 100, 141, 146, 182, 185, 252, 309, 318, 440, 450, 466, 504, 511, 527, 535, 537, 619], "ζ = 1/2": [105, 139, 143, 160, 164, 215, 268, 310, 379, 443, 463, 469, 503, 511, 517, 556, 559, 570], "ζ = 3/4*": [113, 121, 124, 141, 148, 195, 268, 277, 325, 440, 447, 472, 493, 494, 525, 544, 594, 595], "ζ = 1": [68, 78, 117, 142, 149, 174, 181, 267, 335, 398, 439, 445, 491, 498, 543, 546, 574, 622]}, "(0, ζ, 0)": {"ζ = 0": [0, 0, 0, 119, 168, 195, 200, 307, 316, 402, 443, 443, 512, 519, 527, 542, 545, 635], "ζ = 1/4*": [18, 35, 58, 115, 169, 189, 196, 306, 316, 401, 443, 443, 506, 519, 526, 545, 550, 633], "ζ = 1/2": [36, 69, 105, 110, 172, 174, 183, 295, 323, 400, 442, 444, 499, 507, 535, 545, 561, 630], "ζ = 3/4*": [55, 91, 99, 146, 156, 173, 174, 277, 331, 399, 440, 445, 493, 500, 541, 545, 570, 625], "ζ = 1": [68, 78, 117, 142, 149, 174, 181, 267, 335, 398, 439, 445, 491, 498, 543, 546, 574, 622]}, "(0, 0, ζ)": {"ζ = 0": [0, 0, 0, 119, 168, 197, 199, 307, 316, 402, 443, 445, 511, 523, 527, 537, 545, 635], "ζ = 1/4*": [55, 67, 108, 114, 162, 164, 173, 311, 320, 410, 436, 440, 494, 505, 537, 545, 554, 627], "ζ = 1/2": [96, 101, 104, 111, 124, 156, 199, 304, 323, 421, 424, 427, 472, 494, 546, 551, 573, 610], "ζ = 3/4*": [74, 89, 95, 95, 147, 170, 220, 293, 316, 406, 433, 438, 474, 492, 546, 551, 593, 602], "ζ = 1": [68, 78, 117, 142, 149, 174, 181, 267, 335, 398, 439, 445, 491, 498, 543, 546, 574, 622]}}, "density_of_states": {"bin_width_cm-1": 40, "percent_of_modes": [0, 2, 10, 12, 9, 2, 2, 9, 2, 1, 6, 12, 10, 14, 6, 3]}, "mean_frequency_cm-1": 348, "mean_frequency_by_element_cm-1": {"Mg": 361, "Zn": 185, "O": 453}, "debye_temperature_of_the_mean_frequency_K": 668, "widest_gap_cm-1": 16, "branch_groups": [{"branches": 9, "range_cm-1": [0, 382], "kinetic_energy_percent": {"Zn": 62, "Mg": 21, "O": 18}}, {"branches": 9, "range_cm-1": [398, 638], "kinetic_energy_percent": {"O": 82, "Mg": 12}}], "zero_point_energy_meV_per_atom": 64.8, "vibrational_free_energy_meV_per_atom": {"50 K": 65, "100 K": 63, "200 K": 54, "298 K": 38, "600 K": -49, "1000 K": -220}, "vibrational_entropy_J_per_K_mol_atoms": {"50 K": 1.2, "100 K": 4.8, "200 K": 12.6, "298 K": 19.5, "600 K": 34.6, "1000 K": 46.8}, "isochoric_heat_capacity_J_per_K_mol_atoms": {"50 K": 3.0, "100 K": 7.7, "200 K": 15.1, "298 K": 19.3, "600 K": 23.3, "1000 K": 24.3}, "isochoric_specific_heat_at_298_K_J_per_g_K": 0.569, "mean_on_site_force_constant_N_per_m": {"Mg": 220, "Zn": 176, "O": 209}, "rms_displacement_along_one_axis_at_298_K_Å": {"Mg": 0.081, "Zn": 0.084, "O": 0.082}, "rms_displacement_along_one_axis_at_0_K_Å": {"Mg": 0.05, "Zn": 0.043, "O": 0.054}, "rms_displacement_by_axis_at_298_K_Å": {"Mg": {"a": 0.079, "b": 0.08, "c": 0.083}, "Zn": {"a": 0.086, "b": 0.083, "c": 0.085}, "O": {"a": 0.083, "b": 0.081, "c": 0.082}}}, "structure": {"cell": {"a": 3.231, "b": 9.662, "c": 4.536}, "sites": [["Mg", "2a", 0, 0, 0], ["Zn", "4d", 0, 0.3333, 0.9961], ["O", "2b", 0, 0.5, 0.7443], ["O", "4d", 0, 0.1656, 0.7481]], "relaxed_in": "r²SCAN", "starting_structure": "a calculated one from the Alexandria database"}, "ground_state": {"method": "r²SCAN", "program": "dft", "energy_above_hull_meV_per_atom": 47, "magnetic_order": "none"}, "notes_on_the_results": {"notes": ["The zone's boundary is listed only where a wave doubles the cell. The softest mode there has 84% of its kinetic energy on Zn and 16% on O, and moves the atoms mostly along a. Zn moves furthest."]}, "run_times": {"this_property": ["r²SCAN single point, 13 runs (6 atoms, 512 k-points): 17 to 31 s each on 4 vCPUs (AMD EPYC), summing to 4.3 min.", "r²SCAN single point, 99 runs: from 7 s (12 atoms, 256 k-points) to 25 s (24 atoms, 128 k-points) on 16 vCPUs (AMD EPYC), summing to 27 min.", "r²SCAN DFPT permittivity and Born charges with their ground state (6 atoms, 192 k-points, further k-points of its own for the field's response): 43 s on 4 vCPUs (AMD EPYC).", "phonopy, phonon spectrum and thermal properties from given force constants (6 atoms): 4 s on 4 vCPUs (AMD EPYC).", "phonopy, phonon density of states from given force constants (6 atoms): 3 s on 4 vCPUs (AMD EPYC).", "phonopy, phonon dispersion from given force constants (6 atoms): 2 s on 4 vCPUs (AMD EPYC).", "Together these used 7.5 vCPU-hours."]}}